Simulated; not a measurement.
{"series": "Core levels after a step on several surfaces: VOCl₃ binds at X–H and loses Cl as HCl", "what_changes": "the surface", "about": "These values are gathered from the members' own records, and the series may have further members that aren't given here. A pair of members is compared in the methods that have both. The methods disagree on it if two put it in opposite orders, each by more than any stated margin, and it's otherwise too close to tell if one is within that margin. Signs are counted likewise. A percentage is null where the mean size is within the margin. Agreement between methods doesn't show that they're right.", "quantities": [{"quantity": "V 2p3/2 binding energy from the clean face's vacuum level, in eV", "methods_and_checks": ["Plane-wave PAW DFT in VASP 6.6.1, as the difference of total energies with and without a core hole, corrected on a surface for the hole's periodic images. Each functional takes the same structure, which r²SCAN+rVV10 in our DFT code relaxed, mostly from a learned potential's proposal. Each element's binding energies are tied to one measured line, so the functionals' agreement on their size shows little, and it's their changes between members that test them. The runs have a frozen core, and on our test molecules r²SCAN's 2p shifts of Al, Si, P and S were on average 6 to 7% larger than all-electron PySCF's, by up to 0.6 eV, and some metals' were off by as large a share or more. A small shift whose initial- and final-state parts nearly cancel can be off by a larger one. A member with unlike atoms of an element gives the sort that its note names. Unless the quantity names an element, that atom can be of another element from one member to the next, as the one that binds comes first. Outside metals each face has its own zero, its vacuum level, so a change of binding energy between faces includes that of their potentials, and spectra wouldn't show it as it stands. Members can differ in their site and coverage, and their own records have the known errors."], "members": [{"member": "Si(100)-(2×1), with one H on each dimer atom", "note": "2p3/2 of V in Cl2OV, bonded to O and 2 Cl, and to Si of the surface; its own record has a doubt; its sort is unchecked against measurements. Its energy was slow to settle, probably as electrons drifted into a level that the hole pulls down, so every functional's value may include some or all of that transfer.", "HSE06": 519.73, "PBEsol": 519.43}, {"member": "hydroxylated monoclinic HfO₂(-111), with 2.3 terminal OH and 2.3 bridging OH per nm²", "note": "2p3/2 of V in Cl2OV, bonded to O and 2 Cl, and to 2 O of the surface; its own record has a doubt; its sort is unchecked against measurements. Its energy was slow to settle, probably as electrons drifted into a level that the hole pulls down, so every functional's value may include some or all of that transfer.", "r²SCAN": 522.32, "HSE06": 522.54, "PBEsol": 521.78}, {"member": "hydroxylated α-Al₂O₃(0001), with 15.3 bridging OH per nm²", "note": "2p3/2 of V in Cl2OV, bonded to O and 2 Cl, and to 3 O of the surface; its own record has a doubt; its sort is unchecked against measurements. Its energy was slow to settle, probably as electrons drifted into a level that the hole pulls down, so every functional's value may include some or all of that transfer. Its values, but for PBEsol's, are from a second start, which stops sooner, with less transfer of electrons, and where a transfer is real the first may be the better.", "r²SCAN": 521.12, "HSE06": 521.32, "PBEsol": 520.56}, {"member": "α-cristobalite SiO₂(101) with 4.9 single silanols per nm²", "note": "2p3/2 of V in Cl2OV, bonded to O and 2 Cl, and to O of the surface; its own record has a doubt; its sort is unchecked against measurements. Its energy was slow to settle, probably as electrons drifted into a level that the hole pulls down, so every functional's value may include some or all of that transfer. Its values, but for PBEsol's, are from a second start, which stops sooner, with less transfer of electrons, and where a transfer is real the first may be the better.", "HSE06": 523.93, "PBEsol": 523.2}, {"member": "β-Si₃N₄(0001) with 6.0 NH₂ and 6.0 NH per nm²", "note": "2p3/2 of V in Cl2OV, bonded to O and 2 Cl, and to N of the surface; its own record has a doubt; its sort is unchecked against measurements. Its energy was slow to settle, probably as electrons drifted into a level that the hole pulls down, so every functional's value may include some or all of that transfer. Its values, but for PBEsol's, are from a second start, which stops sooner, with less transfer of electrons, and where a transfer is real the first may be the better.", "HSE06": 520.39, "PBEsol": 519.73}]}, {"quantity": "Cl 2p3/2 binding energy from the clean face's vacuum level, in eV", "methods_and_checks": ["Plane-wave PAW DFT in VASP 6.6.1, as the difference of total energies with and without a core hole, corrected on a surface for the hole's periodic images. Each functional takes the same structure, which r²SCAN+rVV10 in our DFT code relaxed, mostly from a learned potential's proposal. Each element's binding energies are tied to one measured line, so the functionals' agreement on their size shows little, and it's their changes between members that test them. The runs have a frozen core, and on our test molecules r²SCAN's 2p shifts of Al, Si, P and S were on average 6 to 7% larger than all-electron PySCF's, by up to 0.6 eV, and some metals' were off by as large a share or more. A small shift whose initial- and final-state parts nearly cancel can be off by a larger one. A member with unlike atoms of an element gives the sort that its note names. Unless the quantity names an element, that atom can be of another element from one member to the next, as the one that binds comes first. Outside metals each face has its own zero, its vacuum level, so a change of binding energy between faces includes that of their potentials, and spectra wouldn't show it as it stands. Members can differ in their site and coverage, and their own records have the known errors."], "members": [{"member": "Si(100)-(2×1), with one H on each dimer atom", "note": "2p3/2 of Cl in Cl2OV, bonded to V; its own record has a doubt; its sort is unchecked against measurements. Its energy was slow to settle, probably as electrons drifted into a level that the hole pulls down, so every functional's value may include some or all of that transfer.", "r²SCAN": 203.64, "HSE06": 203.72, "PBEsol": 203.59}, {"member": "hydroxylated monoclinic HfO₂(-111), with 2.3 terminal OH and 2.3 bridging OH per nm²", "note": "2p3/2 of Cl in Cl2OV, bonded to V, and to Hf of the surface; its sort is unchecked against measurements", "r²SCAN": 203.82, "HSE06": 203.88, "PBEsol": 203.82}, {"member": "hydroxylated α-Al₂O₃(0001), with 15.3 bridging OH per nm²", "note": "2p3/2 of Cl in Cl2OV, bonded to V; the mean of 1 at 202.14 and 1 at 202.60 in r²SCAN; its sort is unchecked against measurements", "r²SCAN": 202.37, "HSE06": 202.42, "PBEsol": 202.41}, {"member": "α-cristobalite SiO₂(101) with 4.9 single silanols per nm²", "note": "2p3/2 of Cl in Cl2OV, bonded to V; its sort is unchecked against measurements", "r²SCAN": 205.55, "HSE06": 205.63, "PBEsol": 205.52}, {"member": "β-Si₃N₄(0001) with 6.0 NH₂ and 6.0 NH per nm²", "note": "2p3/2 of Cl in Cl2OV, bonded to V; its own record has a doubt; its sort is unchecked against measurements. Its energy was slow to settle, probably as electrons drifted into a level that the hole pulls down, so every functional's value may include some or all of that transfer. Its values, but for PBEsol's, are from a second start, which stops sooner, with less transfer of electrons, and where a transfer is real the first may be the better.", "r²SCAN": 203.27, "HSE06": 203.38, "PBEsol": 203.21}], "agreement": {"margin": 0.1, "all methods": {"on_each_member's_sign": {"agree": 5, "disagree": 0}, "on_each_pair's_order": {"agree": 10, "disagree": 0}}, "HSE06 against r²SCAN": {"on_each_member's_sign": {"agree": 5, "disagree": 0}, "on_each_pair's_order": {"agree": 10, "disagree": 0}, "mean_difference": 0.076, "mean_absolute_difference_as_percent_of_the_mean_size": 0.0, "mean_absolute_difference_in_changes_between_members_as_percent_of_their_mean_size": 2.0}, "PBEsol against r²SCAN": {"on_each_member's_sign": {"agree": 5, "disagree": 0}, "on_each_pair's_order": {"agree": 10, "disagree": 0}, "mean_difference": -0.02, "mean_absolute_difference_as_percent_of_the_mean_size": 0.0, "mean_absolute_difference_in_changes_between_members_as_percent_of_their_mean_size": 3.6}}}, {"quantity": "O 1s binding energy from the clean face's vacuum level, in eV", "methods_and_checks": ["Plane-wave PAW DFT in VASP 6.6.1, as the difference of total energies with and without a core hole, corrected on a surface for the hole's periodic images. Each functional takes the same structure, which r²SCAN+rVV10 in our DFT code relaxed, mostly from a learned potential's proposal. Each element's binding energies are tied to one measured line, so the functionals' agreement on their size shows little, and it's their changes between members that test them. The runs have a frozen core, and on our test molecules r²SCAN's 2p shifts of Al, Si, P and S were on average 6 to 7% larger than all-electron PySCF's, by up to 0.6 eV, and some metals' were off by as large a share or more. A small shift whose initial- and final-state parts nearly cancel can be off by a larger one. A member with unlike atoms of an element gives the sort that its note names. Unless the quantity names an element, that atom can be of another element from one member to the next, as the one that binds comes first. Outside metals each face has its own zero, its vacuum level, so a change of binding energy between faces includes that of their potentials, and spectra wouldn't show it as it stands. Members can differ in their site and coverage, and their own records have the known errors."], "members": [{"member": "Si(100)-(2×1), with one H on each dimer atom", "note": "1s of O in Cl2OV, bonded to V; its own record has a doubt; its sort is unchecked against measurements. Its energy was slow to settle, probably as electrons drifted into a level that the hole pulls down, so every functional's value may include some or all of that transfer.", "r²SCAN": 535.31, "HSE06": 535.39, "PBEsol": 535.39}, {"member": "hydroxylated monoclinic HfO₂(-111), with 2.3 terminal OH and 2.3 bridging OH per nm²", "note": "1s of O in Cl2OV, bonded to V, and to Hf of the surface; its sort is unchecked against measurements", "r²SCAN": 535.79, "HSE06": 535.87, "PBEsol": 535.85}, {"member": "hydroxylated α-Al₂O₃(0001), with 15.3 bridging OH per nm²", "note": "1s of O in Cl2OV, bonded to V; its own record has a doubt; its sort is unchecked against measurements. Its energy was slow to settle, probably as electrons drifted into a level that the hole pulls down, so every functional's value may include some or all of that transfer.", "HSE06": 535.13, "PBEsol": 535.0}, {"member": "α-cristobalite SiO₂(101) with 4.9 single silanols per nm²", "note": "1s of O in Cl2OV, bonded to V; its sort is unchecked against measurements", "r²SCAN": 537.69, "HSE06": 537.85, "PBEsol": 537.72}, {"member": "β-Si₃N₄(0001) with 6.0 NH₂ and 6.0 NH per nm²", "note": "1s of O in Cl2OV, bonded to V; its own record has a doubt; its sort is unchecked against measurements. Its energy was slow to settle, probably as electrons drifted into a level that the hole pulls down, so every functional's value may include some or all of that transfer. Its values, but for PBEsol's, are from a second start, which stops sooner, with less transfer of electrons, and where a transfer is real the first may be the better.", "r²SCAN": 535.02, "HSE06": 535.21, "PBEsol": 535.03}]}, {"quantity": "shift from the substrate's own line, of a surface atom that the species has changed, in eV", "methods_and_checks": ["Plane-wave PAW DFT in VASP 6.6.1, as the difference of total energies with and without a core hole, corrected on a surface for the hole's periodic images. Each functional takes the same structure, which r²SCAN+rVV10 in our DFT code relaxed, mostly from a learned potential's proposal. Each element's binding energies are tied to one measured line, so the functionals' agreement on their size shows little, and it's their changes between members that test them. The runs have a frozen core, and on our test molecules r²SCAN's 2p shifts of Al, Si, P and S were on average 6 to 7% larger than all-electron PySCF's, by up to 0.6 eV, and some metals' were off by as large a share or more. A small shift whose initial- and final-state parts nearly cancel can be off by a larger one. A member with unlike atoms of an element gives the sort that its note names. Unless the quantity names an element, that atom can be of another element from one member to the next, as the one that binds comes first. Outside metals each face has its own zero, its vacuum level, so a change of binding energy between faces includes that of their potentials, and spectra wouldn't show it as it stands. Members can differ in their site and coverage, and their own records have the known errors."], "members": [{"member": "Si(100)-(2×1), with one H on each dimer atom", "note": "2p3/2 of surface Si bonded to 3 Si, and to V of the species; its sort is unchecked against measurements", "r²SCAN": 0.02, "HSE06": 0.15, "PBEsol": 0.0}, {"member": "hydroxylated monoclinic HfO₂(-111), with 2.3 terminal OH and 2.3 bridging OH per nm²", "note": "4f7/2 of surface Hf bonded to 6 O, and to O of the species; its sort is unchecked against measurements", "r²SCAN": 0.11, "HSE06": 0.13, "PBEsol": 0.11}, {"member": "hydroxylated α-Al₂O₃(0001), with 15.3 bridging OH per nm²", "note": "1s of surface O bonded to 2 Al, and to V of the species; its sort is unchecked against measurements", "r²SCAN": 0.13, "HSE06": 0.19, "PBEsol": 0.13}, {"member": "α-cristobalite SiO₂(101) with 4.9 single silanols per nm²", "note": "1s of surface O bonded to Si, and to V of the species; its sort is unchecked against measurements", "r²SCAN": -0.04, "HSE06": -0.01, "PBEsol": 0.01}, {"member": "β-Si₃N₄(0001) with 6.0 NH₂ and 6.0 NH per nm²", "note": "1s of surface N bonded to H and Si, and to V of the species; its own record has a doubt; its sort is unchecked against measurements. Its energy was slow to settle, probably as electrons drifted into a level that the hole pulls down, so every functional's value may include some or all of that transfer. Its values, but for PBEsol's, are from a second start, which stops sooner, with less transfer of electrons, and where a transfer is real the first may be the better.", "HSE06": 1.33, "PBEsol": 1.13}]}]}